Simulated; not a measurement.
{"formula": "TlCrO4Br", "space_group": "C2/m", "property": "spin–orbit splittings at the band edges", "method": {"name": "r²SCAN with spin–orbit coupling", "program": "dft", "known_error": "In our tests on 11 semiconductors with no atom heavier than tellurium, r²SCAN's split-off energies were typically 5% under the measured ones (in Carrier and Wei, arXiv:cond-mat/0403409), while its gaps are usually too narrow, and its spin splittings have had only one test against measurement (Sakano et al., arXiv:1205.3005)."}, "notes": ["The bands, and so the gap, were made self-consistent with spin–orbit coupling, with no atom moved.", "The crystal has an inversion, which with time reversal keeps every level twofold, so no band's spins are split.", "Coordinates of k are in the reciprocal axes of the conventional cell.", "The remaining notes are on the crystal's structure and ground state.", "The gap in r²SCAN is typically 20 to 30% too narrow, by our tests."], "values": {"r²SCAN_gap_without_the_coupling_eV": 1.73, "r²SCAN_gap_with_the_coupling_eV": 1.73, "valence_top_at": "zone-boundary point k = (1, 0, −0.5)", "conduction_bottom_at": "near k = (0.41, 0, −0.55)", "valence_spin_splitting_meV": 0, "valence_spin_splitting_coefficient_α_eV_Å": 0, "conduction_spin_splitting_meV": 0, "conduction_spin_splitting_coefficient_α_eV_Å": 0}, "structure": {"cell": {"a": 8.897, "b": 7.104, "c": 9.261, "beta": 115.2}, "sites": [["Tl", "4i", 0.0542, 0, 0.2296], ["Cr", "4i", 0.3093, 0, 0.6521], ["Br", "4i", 0.2256, 0, 0.0462], ["O", "4i", 0.1306, 0, 0.6619], ["O", "4i", 0.2755, 0, 0.4625], ["O", "8j", 0.0807, 0.315, 0.2575]], "relaxed_in": "r²SCAN", "starting_structure": "a calculated one from the Alexandria database"}, "ground_state": {"method": "r²SCAN", "program": "dft", "energy_above_hull_meV_per_atom": 23, "magnetic_order": "none"}, "notes_on_the_results": {"notes": ["Without the coupling, neither edge is a threefold level that lies clear of the other bands, so no split-off energy is given."]}, "run_times": {"this_property": ["r²SCAN+SOC single point with band energies (14 atoms, 45 k-points, with a search for the band edges over many further k-points): 19 s on 16 vCPUs (Intel Xeon)."]}}